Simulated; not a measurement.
{"formula": "LaGaF", "space_group": "R-3m", "property": "Bader charges", "method": {"name": "r²SCAN, with Bader's analysis of the density", "program": "our DFT code", "known_error": "In our tests on over 100 crystals, our DFT code's and VASP's mean charges of an element differed by 0.01 e in the median, and by about 0.3 e at most, in perchlorates, where our DFT code's match a calculation with all the electrons."}, "notes": ["A Bader charge is not an oxidation state: in a salt it's usually smaller, and in an alloy it also counts how the atoms share the space.", "Our own script averages the atoms' charges, and gives any maximum of the density on a bond between two like atoms of a non-metal or metalloid to those atoms."], "caution": "The crystal's structure or ground state is in some doubt; see the notes after the results.", "values": {"mean_charges_e": {"La": 1.75, "Ga": -0.89, "F": -0.86}, "mean_basin_volumes_Å3": {"La": 22.6, "Ga": 24.4, "F": 14.7}}, "structure": {"cell": {"a": 4.206, "c": 24.133}, "sites": [["La", "6c", 0, 0, 0.0923], ["Ga", "6c", 0, 0, 0.3476], ["F", "6c", 0, 0, 0.1959]], "relaxed_in": "r²SCAN", "starting_structure": "a calculated one from the Alexandria database"}, "ground_state": {"method": "r²SCAN", "program": "our DFT code", "energy_above_hull_meV_per_atom": 40, "magnetic_order": "none"}, "notes_on_the_results": {"notes": ["The remaining notes are on the crystal's structure and ground state.", "In r²SCAN, a gap as narrow as this crystal's is often half the real one, or less."]}, "run_times": {"this_property": ["Our DFT code, r²SCAN single point with Bader charges (6 atoms, 392 k-points): 7 s on 4 vCPUs (AMD EPYC)."]}}